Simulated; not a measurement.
{"formula": "GaAl7N8", "space_group": "Cm", "property": "a dopant's or impurity's charge states, levels and formation energy", "of": {"defect": "Zn on Al's site", "site": ["Al", "2a", 0.5827, 0, 0.666]}, "series": ["Guests on Al's site in GaAl7N8 (Cm)", "Zn on Al's site in different crystals"], "results": {"r²SCAN": {"method": {"name": "r²SCAN supercell at one k-point, searched from several starting structures in PBEsol, corrected for its size, and set against HSE06's band edges, with the energies of the states that are stable or nearly so from a larger supercell of 128 atoms", "program": "VASP 6.6.1 for the supercells and the alignment of the band edges, and our DFT code for the host's permittivities, gap in HSE06 and competing phases, with our own scripts for the search, the relaxations and the size correction", "known_error": "As it's run here, 23 levels of single acceptors were 0.20 eV from measured ones on average, or 48% of their mean depth, and mostly too deep. It gave no value for 1 more, which may be the harder ones. The tests of the method as it's run here weren't blind: the calculation, and our rules for which values count, were refined after results on those cases had been seen, though nothing was fitted to them. With earlier builds and no larger supercell, a blind test missed our pass mark on 15 acceptors, whose depths were 0.20 eV from measured ones on average (75% of the mean depth), and mostly too large. Localised holes have come out as much as 0.8 eV too deep, which for Zn in Ga₂O₃ was 108% of the measured depth. Formation energies were checked only for 8 interstitial 3d metals in Si, and were 0.43 eV (16%) from measured ones on average, and mostly too low.", "formation_energies": "They are VASP's, all lowered by 0.06 eV, which is our DFT code's difference from it on single points at a charge of −1, each with its own elements. That is because VASP's PAW files here are lighter."}, "values": {"host_band_gap_in_HSE06_eV": 5.23, "stable_charges": [0, -1], "further_charges_may_be_stable": true, "transition_levels": [{"charges": "0/-1", "rests_on": "the carrier's orbital in the distorted cell without it, which avoids self-interaction", "above_valence_band_eV": 1.2, "below_conduction_band_eV": 4.03, "kind": "hole localised at the defect"}], "formation_energy_with_fermi_level_at_valence_band_top_eV": {"0": 2.53, "-1": 3.73}, "formation_energy_with_fermi_level_in_mid_gap_eV": 1.12, "growth_for_these_energies": {"favours_the_defect": "most", "chemical_potentials_from_elements_at_0_K_eV": {"Zn": 0.0, "Al": -2.23}, "in_equilibrium_with": ["N₂ gas at 1000 K and 1 bar", "elemental Zn", "solid AlN from the Materials Project"]}, "unpaired_electrons": {"0": 1, "-1": 0}}, "bader_charges": {"method": "Bader's partition of r²SCAN's density in our DFT code, on VASP's structures and spins, in units of e. They are usually much smaller than formal charges.", "by_the_cell's_charge": {"−1": {"guest": 1.09, "atom_that_it_replaces": 2.5, "nearest_neighbours": [{"element": "N", "count": 4, "mean_charge": -2.29, "in_the_perfect_crystal": -2.45}]}}}, "second_code": {"method": "Our DFT code repeated the stable states in r²SCAN as single points on VASP's structures and spins, with its own PAW files and its own energies of the elements. It then searched each for a lower electronic state, with the spin free and the atoms held. The structures, the band edges, any change in a larger supercell and any hydrogen-like estimate are taken from the first calculation, so those aren't checked. For a localised carrier only the closed shell at its structure was repeated, since its energy is taken from that.", "levels_above_valence_band": {"(0/−1)": {"VASP_eV": 1.2, "dft_eV": 1.19, "difference_as_percent_of_the_gap": -0.2}}, "formation_energy_from_the_elements_in_mid_gap": {"VASP_eV": 3.4, "dft_eV": 3.34, "difference_as_percent": -1.8}, "search_by_charge": {"−1": "It found no state more than 0.05 eV lower."}}}, "HSE06": {"method": {"name": "HSE06 supercell at one k-point, with the atoms relaxed from where r²SCAN left them after a search in PBEsol, and from its own state with a further hole, and corrected for its size, with r²SCAN's changes of energy in a larger supercell of 128 atoms", "program": "Our DFT code, after the semilocal runs in VASP 6.6.1, with our own scripts for the search, the relaxations and the size correction", "known_error": "As it's run here, 22 levels of single acceptors were 0.12 eV from measured ones on average, or 29% of their mean depth. It gave no value for 2 more, which may be the harder ones. The tests of the method as it's run here weren't blind: the calculation, and our rules for which values count, were refined after results on those cases had been seen, though nothing was fitted to them. It usually binds a localised hole less deeply than the study in r²SCAN does."}, "values": {"host_band_gap_eV": 5.23, "stable_charges": [0, -1], "further_charges_may_be_stable": true, "transition_levels": [{"charges": "0/-1", "above_valence_band_eV": 0.81, "below_conduction_band_eV": 4.41}], "capture_of_a_carrier": {"charge_before": 0, "captures": "electron", "zero_phonon_line_eV": 4.41, "relaxation_energy_eV": 0.56, "mean_phonon_energy_meV": 76, "huang_rhys_factor": 7.4, "classical_barrier_to_nonradiative_capture_eV": 6.64, "emission_peak_if_radiative_eV": 3.85, "emission_width_at_300_K_eV": 0.51}}}, "DD-RSH-CAM": {"method": {"name": "DD-RSH-CAM supercell at one k-point, with the atoms relaxed from where r²SCAN left them after a search in PBEsol, and corrected for its size, with r²SCAN's changes of energy in a larger supercell of 128 atoms", "program": "Our DFT code, after the semilocal runs in VASP 6.6.1, with our own scripts for the search, the relaxations and the size correction", "known_error": "As it's run here, 20 levels of single acceptors were 0.53 eV from measured ones on average, or 122% of their mean depth, and mostly too deep. We count that as a miss. It gave no value for 4 more, which may be the harder ones. The tests of the method as it's run here weren't blind: the calculation, and our rules for which values count, were refined after results on those cases had been seen, though nothing was fitted to them. Localised holes have come out over 1 eV too deep, which for Li in MgO is over 150% of the measured depth."}, "values": {"host_band_gap_eV": 5.99, "stable_charges": [1, 0, -1], "further_charges_may_be_stable": true, "transition_levels": [{"charges": "+1/0", "above_valence_band_eV": 0.51, "below_conduction_band_eV": 5.48}, {"charges": "0/-1", "above_valence_band_eV": 1.4, "below_conduction_band_eV": 4.59}], "capture_of_a_carrier": {"charge_before": 0, "captures": "electron", "zero_phonon_line_eV": 4.59, "relaxation_energy_eV": 0.85, "mean_phonon_energy_meV": 70, "huang_rhys_factor": 12.1, "classical_barrier_to_nonradiative_capture_eV": 4.12, "emission_peak_if_radiative_eV": 3.74, "emission_width_at_300_K_eV": 0.61}}}}, "agreement": "The functionals r²SCAN, HSE06 and DD-RSH-CAM agree that this defect can turn negative (an acceptor level), but not on whether it can also turn positive (a donor level): in r²SCAN and HSE06 it is stable at a charge of 0 and −1; in DD-RSH-CAM at +1, 0 and −1. A level counts here however deep it is, and needn't dope the crystal. In HSE06 a state at a disputed charge isn't counted, so that difference may not be real. Further charges may be stable in each. The one level that can be compared is (0/−1): r²SCAN, HSE06 and DD-RSH-CAM put it 23%, 15% and 23% of the way up their gaps, and differ by 8% of the gap. These results aren't independent: the hybrids start from r²SCAN's structures and spins, from each other's, or from their own with a further hole, and try no other charge, and r²SCAN takes HSE06's band edges.", "formation_energy_from_the_elements_in_mid_gap": {"about": "The guest comes from its element at 0 K, and any atom that it replaces returns to its own, so no compound limits their chemical potentials. The Fermi level is in the middle of HSE06's gap, and each method has its own lowest charge there. The elements have r²SCAN's structures and magnetic orders in each method, but for weak moments and moves worth under 0.05 eV, and any change that r²SCAN found in a larger supercell is added in each, unless the notes on HSE06 say otherwise. Unless it's noted otherwise, the r²SCAN and rev-vdW-DF2 values are VASP's, shifted by our DFT code's difference from it on single points in r²SCAN. The HSE06 value comes from the same code and supercells as its levels, with no dispersion forces. The rev-vdW-DF2 value comes from single points in VASP on r²SCAN's structures and spins, at each charge within 0.5 eV of the lowest in r²SCAN. HSE06's and rev-vdW-DF2's formation energies haven't been checked against measurements.", "r²SCAN": {"program": "VASP, shifted towards our DFT code", "charge": -1, "energy_eV": 3.34}, "HSE06": {"program": "our DFT code", "charge": -1, "energy_eV": 3.25, "by_charge_with_fermi_level_at_valence_band_top_eV": {"0": 5.05, "−1": 5.87}}, "rev-vdW-DF2": {"program": "VASP, shifted towards our DFT code", "charge": -1, "energy_eV": 3.28}, "agreement": {"on_the_sign": "they agree", "spread_eV": 0.09, "spread_as_percent_of_the_mean_size": 3}}, "explaining_quantities": {"about": "These are for the first supercell, and the charges that came out stable, except those whose energy is only an estimate. Each functional relaxes from the last one's structure, and stops once it's predicted to gain under 8 meV more (16 in r²SCAN, after its first step), so distances may be a few hundredths of an Å off its own minimum, or still the last one's. One k-point can split bonds that should be equal, by as much as 6% for a soft centre in a narrow gap, and so a splitting of that size doesn't show a real distortion. A guest's move off its site may be false too. Orbitals are Kohn–Sham ones at the supercell's one k-point, which misses the band edges, and count from that functional's own valence-band top with no correction for the cell's charge, so they aren't transition levels. The nearest atoms needn't all be bonded.", "host_band_edges_on_r²SCAN's_structure_with_the_mean_potentials_aligned": {"r²SCAN": {"valence_band_top_eV": 0.0, "conduction_band_bottom_eV": 4.48}, "HSE06": {"valence_band_top_eV": -0.63, "conduction_band_bottom_eV": 4.59}}, "host_static_permittivity_in_r²SCAN_principal_values": [8.0, 8.0, 9.3], "r²SCAN": {"moments_and_shares": "within VASP's atomic spheres", "nearest_atoms_of_the_replaced_atom_Å": {"N": [1.89, 1.89, 1.89, 1.91]}, "by_charge": {"0": {"nearest_atoms_Å": {"N": [1.96, 1.98, 1.98, 2.1]}, "guest_off_its_site_Å": 0.06, "largest_move_of_a_host_atom_Å": 0.13, "percent_of_the_trapped_carrier_on_the_guest": 19}, "-1": {"nearest_atoms_Å": {"N": [2.02, 2.03, 2.03, 2.03]}, "guest_off_its_site_Å": 0.02, "largest_move_of_a_host_atom_Å": 0.15, "the_cell's_moment_μB": 0, "highest_filled_orbital": {"eV": 0.32, "percent_on_the_guest": 16}, "lowest_empty_orbital": {"eV": 5.47, "percent_on_the_guest": 1}}}}, "HSE06": {"moments_and_shares": "Hirshfeld's and Voronoi's, in our DFT code", "nearest_atoms_of_the_replaced_atom_Å": {"N": [1.89, 1.89, 1.89, 1.91]}, "by_charge": {"0": {"nearest_atoms_Å": {"N": [1.98, 1.98, 1.98, 2.14]}, "guest_off_its_site_Å": 0.08, "largest_move_of_a_host_atom_Å": 0.16, "the_cell's_moment_μB": 1, "moment_on_the_guest_μB": 0.08, "highest_filled_orbital": {"eV": -0.05, "percent_on_the_guest": 7}, "lowest_empty_orbital": {"eV": 1.09, "percent_on_the_guest": 9}}, "-1": {"nearest_atoms_Å": {"N": [2.02, 2.02, 2.02, 2.04]}, "guest_off_its_site_Å": 0.02, "largest_move_of_a_host_atom_Å": 0.15, "the_cell's_moment_μB": 0, "highest_filled_orbital": {"eV": 0.23, "percent_on_the_guest": 7}, "lowest_empty_orbital": {"eV": 6.24, "percent_on_the_guest": 2}}}}, "DD-RSH-CAM": {"moments_and_shares": "Hirshfeld's and Voronoi's, in our DFT code", "nearest_atoms_of_the_replaced_atom_Å": {"N": [1.89, 1.89, 1.89, 1.91]}, "by_charge": {"+1": {"nearest_atoms_Å": {"N": [1.91, 2.05, 2.05, 2.16]}, "guest_off_its_site_Å": 0.13, "largest_move_of_a_host_atom_Å": 0.17, "the_cell's_moment_μB": 2, "moment_on_the_guest_μB": 0.11, "highest_filled_orbital": {"eV": -0.18, "percent_on_the_guest": 5}, "lowest_empty_orbital": {"eV": 1.79, "percent_on_the_guest": 9}}, "0": {"nearest_atoms_Å": {"N": [1.97, 1.97, 1.97, 2.3]}, "guest_off_its_site_Å": 0.17, "largest_move_of_a_host_atom_Å": 0.22, "the_cell's_moment_μB": 1, "moment_on_the_guest_μB": 0.05, "highest_filled_orbital": {"eV": -0.09, "percent_on_the_guest": 6}, "lowest_empty_orbital": {"eV": 2.51, "percent_on_the_guest": 8}}, "-1": {"nearest_atoms_Å": {"N": [2.03, 2.03, 2.03, 2.05]}, "guest_off_its_site_Å": 0.01, "largest_move_of_a_host_atom_Å": 0.15, "the_cell's_moment_μB": 0, "highest_filled_orbital": {"eV": 0.19, "percent_on_the_guest": 5}, "lowest_empty_orbital": {"eV": 7.09, "percent_on_the_guest": 2}}}}}, "structure": {"host": {"relaxed_in": "r²SCAN", "relaxed_by": "our DFT code", "cell": {"a": 10.019, "b": 6.231, "c": 7.364, "beta": 132.87}, "sites": [["Ga", "2a", 0, 0, 0], ["Al", "2a", 0.0854, 0, 0.6667], ["Al", "2a", 0.5012, 0, 0.0005], ["Al", "2a", 0.5827, 0, 0.666], ["Al", "4b", 0.2511, 0.2502, 0.5008], ["Al", "4b", 0.3348, 0.2494, 0.1681], ["N", "2a", 0.3109, 0, 0.0007], ["N", "2a", 0.3929, 0, 0.6667], ["N", "2a", 0.8052, 0, 1], ["N", "2a", 0.8928, 0, 0.6602], ["N", "4b", 0.0613, 0.2506, 0.5008], ["N", "4b", 0.1471, 0.2548, 0.1709]], "starting_structure": "an ordered model of a disordered alloy, made by putting other elements into a structure from the Materials Project or the Crystallography Open Database and relaxing it with the learned potential PET-OMat"}, "defect_in_r²SCAN": {"supercell_vectors_Å": [[-5.009, -6.231, -5.396], [5.009, -6.231, 5.396], [-5.01, -6.231, 5.398]], "the_16_nearest_atoms_from_the_guest_by_charge_Å": {"0": [["N", 0.49, 0.0, 1.9], ["N", 0.56, -1.64, -0.95], ["N", 0.56, 1.64, -0.95], ["N", -2.1, 0.0, 0.01], ["Ga", 2.43, 0.0, 1.8], ["Al", 2.44, -1.56, -0.9], ["Al", 2.44, 1.56, -0.9], ["N", 3.06, 0.0, -0.04], ["Al", -0.05, 1.56, -2.7], ["Al", -0.05, -1.56, -2.7], ["Al", -0.03, 3.13, 0.0], ["Al", -0.04, -3.13, 0.0], ["Al", -0.05, -1.57, 2.72], ["Al", -0.05, 1.57, 2.72], ["Al", -2.55, 1.6, -0.92], ["Al", -2.55, -1.6, -0.92]], "-1": [["N", 0.61, 0.0, 1.92], ["N", 0.68, -1.65, -0.95], ["N", 0.68, 1.66, -0.95], ["N", -2.03, 0.0, 0.01], ["Al", -2.48, -1.55, -0.88], ["Al", -2.48, 1.56, -0.88], ["Al", -2.48, 0.0, 1.81], ["Al", 0.04, -1.56, -2.68], ["Al", 0.04, 1.57, -2.68], ["Ga", 2.52, 0.0, 1.81], ["Al", 2.54, -1.56, -0.89], ["Al", 2.54, 1.56, -0.89], ["Al", 0.06, 3.11, 0.0], ["Al", 0.05, -3.11, 0.0], ["Al", 0.04, -1.55, 2.72], ["Al", 0.04, 1.56, 2.72]]}}}, "notes": {"on all the methods": ["Charges from +1 to −3 were calculated, in a supercell of 64 atoms whose images lie 9.6 Å apart. There, at one mean-value k-point, away from Γ, VASP relaxed 86 defect structures with PBEsol, and then, with r²SCAN, the best at each charge that the defect held. A relaxation stops, often at its first step in the second functional, once it is predicted to gain under 4 meV more in the first or 8 meV in the second (16 after its first step), and that gain is counted. One that runs out of steps may have up to 50 meV left. The size correction (after Kumagai and Oba) uses a static permittivity of 8.0 to 9.3 by axis. Of the structures in PBEsol, 4 began from random distortions on the reported site, at a charge of −1. Where PBEsol left other forms near the best there, the lowest few were relaxed in r²SCAN too. That stage found no clearly lower state that is counted. Each of three sites of Al had its own search through the charges. The numbers here are for the site Al3, on which the defect costs least in r²SCAN, to within 0.05 eV, at a charge of 0. Of the five sites that Al has, only three were calculated.", "The levels on the other sites are only for information, and are from r²SCAN's energies in the first supercell, counted from HSE06's valence-band top. On Al5 it costs 0.04 eV more in mid-gap, and has (0/−1) at 1.23 eV. On Al4 it costs 0.08 eV more in mid-gap, and has (0/−1) at 1.22 eV.", "Only the nearest neighbours are listed, so longer bonds may be left out.", "An element's sites are numbered in the order in which the structure lists them.", "Every value leaves out spin–orbit coupling, which in r²SCAN hardly changes the host's gap.", "The host was relaxed with its symmetry kept. On a coarser k-mesh that both codes took, VASP's gap with the supercell's PAW files differs from our DFT code's in HSE06 by −0.008 eV (−0.2%), and in DD-RSH-CAM by −0.045 eV (−0.7%). The conduction-band bottom is set by our DFT code's gap, so depths below it from VASP's cells would change by as much against VASP's own.", "DD-RSH-CAM's share of exact exchange comes from the electronic permittivity in r²SCAN, and wasn't made self-consistent. Fitted to the screening in the random-phase approximation on r²SCAN's bands, its inverse range is 1.44 Å⁻¹.", "The search can still miss a lower structure. In 91 settled defects of a random sample, twelve further random starting structures at each charge that they held lowered the least energy at some Fermi level by over 0.1 eV in 11, in r²SCAN's first supercell. The median of those falls was 0.4 eV (17% of the gap), and the largest 1.9 eV. Counting unstable charges too, 27 of 424 states fell by over 0.1 eV. This record's values include no such further random structures.", "To scale any error here, 0.1 eV is 1.9% of this crystal's gap in HSE06. The tests and other runs of ours that the methods' notes cite mostly used earlier builds of the programs."], "on r²SCAN": ["Aligned by the mean electrostatic potential, HSE06's valence-band top lies 0.63 eV below r²SCAN's, and its conduction-band bottom 0.11 eV above r²SCAN's, whose gap is 4.48 eV with the supercell's settings. Unless it is said below, a deep level stays put while those edges move, so its depth changes by that edge's shift.", "With r²SCAN, VASP also relaxed the states that are stable or nearly so in a larger supercell, of 128 atoms whose images lie 11.8 Å apart, and corrected them likewise. That changed their energies by 0.00 eV at 0 with the hole trapped and 0.00 eV at −1. The results include those changes, while the structures and the relaxation that follows a capture are the first cell's. Any other charge takes the change of the nearest one that was repeated without a trapped carrier. Counting from the valence-band top, the first cell alone gave (0/−1) at 1.20 eV.", "At the level (0/−1) the hole is localised on and around one N (one with 3 Al and 1 Zn neighbours). Its energy is taken from the orbital that it empties, in the distorted cell with that orbital filled, since r²SCAN would spread it out, and moves with the valence-band top from r²SCAN to HSE06. It isn't known whether the defect can turn positive, since no starting structure put a second hole into the first one's distortion.", "At a charge of −1, it has 4 N at 2.02 Å, where Al had 4 N at 1.89 Å. At a charge of 0 the defect has the localised hole. 39% of its orbital is on one N, with 19% on one Zn and 8% on another N nearby. The first N's 3 bonds to Al, of 1.85 Å, lengthen by 0.05 Å, and its bond to Zn, of 2.03 Å, lengthens by 0.07 Å.", "These energies put the crystal 2 meV per atom above its competing phases of other formulas, which is within the functional's error, so it is taken as level with them, which narrows the chemical potentials' range or fixes them.", "The following capture's numbers are only for information, and aren't settled, since the carrier is loosely trapped, and in an earlier test in GaN such a one's emission came out 0.8 eV too low, or 23% of its gap. At a charge of 0 the defect can capture an electron from the conduction-band bottom, which frees 4.03 eV. The atoms then move, by 1.0 amu^½ Å in mass-weighted distance, and give 0.52 eV to phonons, so the emission peaks at 3.51 eV. Of that relaxation, 0.22 eV is the correction for the cell's size, mostly for the ions' polarisation beyond it. The motion and its forces are only those within the cell. By the forces that set off that motion, the phonons' mean energy is 78 meV, and so the Huang–Rhys factor is 6.6. That makes the band 0.48 eV wide at half its height in the cold, and 0.50 eV at 300 K. The two states' parabolas cross 5.9 eV up, which is the classical barrier to capture without light. Any error in HSE06's gap passes into these energies.", "N₂ is taken as no richer than at 1000 K and 1 bar, and all else is at 0 K. With the Fermi level less than 1.50 eV below the conduction-band bottom its energy is below zero, so it would form until it had pushed the Fermi level back.", "In GaN, two holes that spread as far over their neighbours as this one still came out about 0.2 eV too deep, or 6% of its gap, in the larger supercell. HSE06 often makes so wide a gap too narrow, by a few tenths of an eV or, in the widest, by over 2 eV, so levels may lie further from one edge or both than is given, and one just inside the true gap may be missed. The edges' error also passes into the formation energies of charged states, and of those with a shallow or localised carrier.", "The chemical potentials rest on energies at 0 K in r²SCAN, by our DFT code, of the elements, the host and any competing phases, each relaxed within its symmetry and searched for lower magnetic states in small cells. Those phases were picked from lists of known and predicted crystals by earlier calculations and learned potentials' estimates, so one may have been missed. Unmeasured cells that seem to be only the host with a little of the guest weren't counted."], "on HSE06": ["Our DFT code then relaxed the perfect cell and five of the defect's structures in HSE06, on the same lattice. The perfect cell's atoms moved by up to 0.01 Å, which gained 0.01 eV, and the defect's structures were given the same moves beforehand. The valence-band top and the gap of 5.23 eV are HSE06's by our DFT code for the crystal's own cell, whose atoms were relaxed likewise, but on a k-mesh and with its symmetry kept. That hardly changed the gap.", "At each structure's end our DFT code searched for a lower electronic state, with the net spin free. The atoms were held in that search, so it can miss a state that is lower only once they have moved. For the states that count it found none more than 0.03 eV lower.", "At a charge of +1 the defect was also relaxed from this hybrid's state at a charge of 0, with a further hole put on another N nearby, which gave no clearly lower state with that hole trapped.", "With r²SCAN, VASP also relaxed the states that are stable or nearly so in a larger supercell, of 128 atoms whose images lie 11.8 Å apart, and corrected them likewise. That changed their energies by 0.00 eV at 0 and 0.00 eV at −1. HSE06 wasn't run in that cell, and its energies at those charges are given the same changes. Any other charge takes the change of the nearest one that was repeated without a trapped carrier. Where its own hole is spread and not trapped, that state takes the change of the one without it.", "As the Fermi level rises through the gap, the defect's charge goes from 0 to −1. (0/−1) lies 0.81 eV above the valence-band top and 4.41 eV below the conduction-band bottom. No positive state was found to be stable in the gap.", "Counting from the valence-band top, the study from r²SCAN's energies, in the same gap, has (0/−1) at 1.20 eV. That study's energy at a charge of 0 isn't plain r²SCAN's, whose self-interaction tends to spread a carrier. The trapped hole's energy is taken from its orbital, as calculated in the same structure without that carrier.", "At a charge of −1, it has 4 N at 2.02 Å, where Al had 4 N at 1.90 Å. At a charge of 0, with one unpaired electron and 47% of the atoms' spin on one N, it has 4 N at 1.98 to 2.14 Å, where Al had 4 N at 1.90 Å.", "The defect's own relaxation in HSE06 gained 0.02 eV at 0 and 0.01 eV at −1. With self-interaction taken out, the study in r²SCAN traps a hole 1.20 eV from the valence-band top, at a charge of 0. Methods can differ by half an eV or more on such a carrier, even on one structure.", "At a charge of 0 the defect can capture an electron from the conduction-band bottom, which frees 4.41 eV. The atoms then move, by 1.0 amu^½ Å in mass-weighted distance, and give 0.56 eV to phonons, so the emission peaks at 3.85 eV. Of that relaxation, 0.22 eV is the correction for the cell's size, mostly for the ions' polarisation beyond it. The motion and its forces are only those within the cell. By the forces that set off that motion, the phonons' mean energy is 76 meV, and so the Huang–Rhys factor is 7.4. That makes the band 0.48 eV wide at half its height in the cold, and 0.51 eV at 300 K. The two states' parabolas cross 6.6 eV up, which is the classical barrier to capture without light. Any error in HSE06's gap passes into these energies. Stiff modes rule the phonons' mean energy, so the Huang–Rhys factor is a lower bound. This hybrid's light, as it's calculated here, wasn't checked against measurement.", "These further numbers aren't settled. A state at a charge of +1 isn't counted, since a carrier is held only weakly or loosely, and a distortion that wasn't calculated might trap it. If it is counted, then by HSE06's own states, at +1, 0 and −1, (+1/0) lies 0.06 eV above the valence-band top.", "HSE06 often makes so wide a gap too narrow, by a few tenths of an eV or, in the widest, by over 2 eV, so levels may lie further from one edge or both than is given, and one just inside the true gap may be missed.", "The search can miss holes that are trapped on separate anions, and the hybrid was given a further start for them only where its notes say so, on one choice of atoms. So a state with several holes may lie lower than any here, by some tenths of an eV or more, which would move or add levels on the valence band's side."], "on DD-RSH-CAM": ["Our DFT code then relaxed the perfect cell and four of the defect's structures in DD-RSH-CAM, on the same lattice. The perfect cell's atoms moved by up to 0.01 Å, which gained 0.00 eV, and the defect's structures were given the same moves beforehand. The valence-band top and the gap of 5.99 eV are DD-RSH-CAM's by our DFT code for the crystal's own cell, whose atoms were relaxed likewise, but on a k-mesh and with its symmetry kept. That hardly changed the gap. DD-RSH-CAM's share of exact exchange falls from 100% at short range to 23% at long range, which is the inverse of the crystal's electronic permittivity, and is half way between at 0.3 Å.", "At each structure's end our DFT code searched for a lower electronic state, with the net spin free. The atoms were held in that search, so it can miss a state that is lower only once they have moved. For the states that count it found none more than 0.03 eV lower.", "With r²SCAN, VASP also relaxed the states that are stable or nearly so in a larger supercell, of 128 atoms whose images lie 11.8 Å apart, and corrected them likewise. That changed their energies by 0.00 eV at 0 and 0.00 eV at −1. DD-RSH-CAM wasn't run in that cell, and its energies at those charges are given the same changes. Any other charge takes the change of the nearest one that was repeated without a trapped carrier. Where its own hole is spread and not trapped, that state takes the change of the one without it.", "As the Fermi level rises through the gap, the defect's charge goes from +1 to 0, then −1. (+1/0) lies 0.51 eV above the valence-band top and 5.48 eV below the conduction-band bottom. (0/−1) lies 1.40 eV above the valence-band top and 4.59 eV below the conduction-band bottom.", "Counting from the valence-band top, the study from r²SCAN's energies, in HSE06's gap of 5.2 eV, has (0/−1) at 1.20 eV. That puts (0/−1) 4.03 eV below HSE06's conduction-band bottom. That study's energy at a charge of 0 isn't plain r²SCAN's, whose self-interaction tends to spread a carrier. The trapped hole's energy is taken from its orbital, as calculated in the same structure without that carrier.", "At a charge of −1, it has 4 N at 2.03 Å, where Al had 4 N at 1.90 Å. At a charge of 0, with one unpaired electron and 61% of the atoms' spin on one N, it has 4 N at 1.97 to 2.30 Å, where Al had 4 N at 1.90 Å. At a charge of +1, with two unpaired electrons and 69% of the atoms' spin on three N, it has 4 N at 1.91 to 2.16 Å, where Al had 4 N at 1.90 Å.", "The defect's own relaxation in DD-RSH-CAM gained 0.20 eV at +1, 0.18 eV at 0 and 0.01 eV at −1. With self-interaction taken out, the study in r²SCAN traps a hole 1.20 eV from the valence-band top, at a charge of 0. Methods can differ by half an eV or more on such a carrier, even on one structure.", "At a charge of 0 the defect can capture an electron from the conduction-band bottom, which frees 4.59 eV. The atoms then move, by 1.7 amu^½ Å in mass-weighted distance, and give 0.85 eV to phonons, so the emission peaks at 3.74 eV. Of that relaxation, 0.23 eV is the correction for the cell's size, mostly for the ions' polarisation beyond it. The motion and its forces are only those within the cell. By the forces that set off that motion, the phonons' mean energy is 70 meV, and so the Huang–Rhys factor is 12. That makes the band 0.57 eV wide at half its height in the cold, and 0.61 eV at 300 K. The two states' parabolas cross 4.1 eV up, which is the classical barrier to capture without light. Any error in DD-RSH-CAM's gap passes into these energies. Stiff modes rule the phonons' mean energy, so the Huang–Rhys factor is a lower bound. This hybrid's light, as it's calculated here, wasn't checked against measurement.", "No starting structure put a second hole into the first one's distortion, so a state with two may lie lower than any here, which would deepen its level or add one.", "The search can miss holes that are trapped on separate anions, and the hybrid was given a further start for them only where its notes say so, on one choice of atoms. So a state with several holes may lie lower than any here, by some tenths of an eV or more, which would move or add levels on the valence band's side."]}, "run_times": ["HSE06 single point, with a search for lower states, in our DFT code, 2 runs (64 atoms): 98 to 99 s each on 8 vCPUs (AMD EPYC, Intel Xeon).", "HSE06 relaxation, with a search for lower states, in our DFT code, 6 runs (64 atoms): 53 to 1,678 s each on 8 vCPUs (AMD EPYC, Intel Xeon).", "HSE06 band edges of the host in our DFT code (16 atoms): 16 s on 16 vCPUs (AMD EPYC).", "HSE06 relaxation of the host's own cell in our DFT code (16 atoms): 155 s on 8 vCPUs (Intel Xeon).", "HSE06 band edges of the host in our DFT code (16 atoms): 84 s on 8 vCPUs (Intel Xeon).", "DD-RSH-CAM single point, with a search for lower states, in our DFT code, 2 runs (64 atoms): 124 to 208 s each on 8 vCPUs (AMD EPYC, Intel Xeon).", "DD-RSH-CAM relaxation, with a search for lower states, in our DFT code, 5 runs (64 atoms): 70 to 784 s each on 8 vCPUs (AMD EPYC, Intel Xeon).", "DD-RSH-CAM band edges of the host in our DFT code (16 atoms): 28 s on 16 vCPUs (AMD EPYC).", "DD-RSH-CAM relaxation of the host's own cell in our DFT code (16 atoms): 94 s on 8 vCPUs (AMD EPYC).", "DD-RSH-CAM band edges of the host in our DFT code (16 atoms): 79 s on 8 vCPUs (AMD EPYC).", "HSE06 single point of a reference in our DFT code, 2 runs (1 to 2 atoms): 12 to 49 s each on 8 vCPUs (AMD EPYC).", "r²SCAN single point, with a search for lower states, in our DFT code, 3 runs (64 atoms): 20 to 69 s each on 8 vCPUs (AMD EPYC, Intel Xeon).", "r²SCAN single point of a reference in our DFT code, 2 runs (1 to 2 atoms): 3 to 8 s each on 8 vCPUs (AMD EPYC)."]}